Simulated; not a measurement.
{"material": "amorphous SiO₂/largely crystalline HfO₂ with an oxide layer of U", "family": "dipole layers between amorphous silica and largely crystalline hafnia", "design": {"dopant": "U", "codopant": null, "share": 50}, "added_cations_1e14_per_cm2": {"U": 7.26}, "method": "Learned potentials made this structure. NEP89 quenched the two films, and PET-MAD relaxed them, and then, with every mass set to 25 u, melted the middle of the stack at 5000 K, held it at 3200 K for 4.5 ps, cooled it to 1400 K in 9 ps and then to 100 K, and relaxed it. r²SCAN at 500 eV (PAW, Γ point, dipole correction) then relaxed it for up to 12 steps, towards 0.12 eV/Å. Atoms tagged 0 stayed where the potentials put them, and those tagged 2 moved as one body. The undoped stacks' and crystalline oxides' values were calculated beforehand in the DFT code, with the same PAW files. A threshold shift is the vacuum step of a blank, which is the same stack with a layer of HfO₂, less this stack's.", "check_against_measurements": "This method missed its check: for six elements, differences between mean shifts were 0.32 V off, where 0.25 was allowed and predicting no change gives 0.44. That supports a large change's direction, and not its size. The other quantities are unchecked. No measured shift was compared for U.", "limits": "There is no silicon channel, gate metal or fixed charge, and the layer was put at the interface by hand. The potentials have no explicit long-range electrostatics. PET-MAD's energies favour large dipoles more than r²SCAN's do, so it probably exaggerates differences between layers. The slab's free faces can set its gap. The melt's height is fixed by an assumed volume for each oxide, which the added thickness mostly repeats.", "note": "This is one small glass. Its step scatters from glass to glass by 0.6 to 1.2 V, depending on the layer, so only the mean of many is a prediction. A state's shares are as the DFT code divides it among the atoms, and another division would give other shares.", "zero_of_the_shifts": "The blank only adds HfO₂ to HfO₂, which should shift nothing, yet its vacuum step lies 0.26 ± 0.05 V from that of the stack with no layer, for an unknown cause. So the zero of these shifts is unsure by about that much, and those from the blank were mostly more negative than the measured ones.", "threshold_shift_of_all_cells_V": {"mean": -0.264, "standard_error": 0.067, "cells": 119, "mean_from_the_stack_with_no_layer": -0.005}, "r2SCAN": {"vacuum_step_hafnia_less_silica_eV": -0.806, "slab_gap_eV": 1.27, "highest_filled_state_shares": {"O": 0.96, "Si": 0.0, "Hf": 0.04, "U": 0.0}, "lowest_empty_state_shares": {"O": 0.1, "Si": 0.0, "Hf": 0.0, "U": 0.9}, "threshold_shift_V": -1.049, "largest_force_left_eV_per_angstrom": 1.671, "dopants": {"U": {"effective_coordination_number": 4.11, "oxygen_bond_angstrom": 1.988, "share_of_its_oxygens_on_Si": 0.15, "share_of_its_oxygens_on_Hf": 0.52}}, "Si_O_Si_bridges": 45, "oxygens_on_one_Si": 6, "O_O_bonds": 0}, "structure_from_the_learned_potentials": {"cell_angstrom": [10.5, 10.5, 31.0], "elements": "O O O O O O O O O O Si O O Si O Si O Si Si Si O O Si O Si Si O O O O O O O O O Si Si Si Si O O O O Si Si Si Si O O O O O O Si O Si Si Si O Si Si O O O Si O O O O O O O Hf O O Hf O O O Hf Hf O Hf O Hf Hf Hf Hf O Hf O O Hf O O O Hf Hf Hf O O O O O O O O O O O O Hf Hf O Hf Hf O O O Hf O O Hf O O O O O Hf O O O O O O Hf O O Hf O O O O Hf O O O O O O U O U O U O O U O O O O U U O O U O O U O O O O O O", "tags": "00000010100110011001011100111000000101111111001101010010101110101011111111121122221111221121212211222221111222121122121111112121212212212211222211111111111111111111111111111111", "positions_angstrom": [[5.554, 1.892, 6.372], [6.562, 4.452, 5.864], [10.26, 9.547, 7.81], [0.335, 1.472, 8.928], [4.855, 10.169, 7.737], [3.696, 0.195, 5.396], [7.742, 4.494, 12.202], [0.95, 10.071, 5.483], [1.508, 10.458, 17.892], [6.982, 8.707, 7.838], [5.445, 3.518, 6.666], [1.711, 9.022, 15.315], [4.6, 0.515, 11.543], [2.313, 3.588, 6.3], [0.058, 5.784, 8.075], [3.41, 7.724, 9.693], [3.763, 6.875, 11.012], [0.138, 5.9, 6.461], [1.889, 1.726, 8.532], [4.497, 7.136, 12.437], [4.656, 7.613, 8.642], [2.073, 7.145, 9.016], [1.824, 7.622, 16.106], [8.047, 3.745, 9.7], [2.177, 0.62, 5.856], [10.296, 10.442, 9.138], [1.45, 6.287, 15.259], [2.046, 10.452, 12.134], [7.908, 1.982, 11.61], [8.821, 9.131, 5.779], [3.919, 3.954, 6.208], [5.776, 3.847, 8.256], [0.394, 7.495, 6.111], [2.238, 0.575, 7.464], [6.264, 9.827, 5.596], [5.717, 9.822, 11.604], [7.304, 8.705, 6.224], [3.13, 0.201, 10.91], [0.793, 6.239, 9.422], [10.438, 5.807, 12.517], [8.811, 0.115, 9.865], [6.492, 5.728, 10.253], [3.267, 9.301, 10.068], [0.698, 4.54, 11.825], [7.601, 5.665, 6.306], [6.919, 4.729, 9.06], [8.444, 0.48, 11.427], [3.447, 6.688, 13.553], [7.612, 5.646, 7.929], [1.823, 4.062, 12.847], [9.173, 5.46, 5.86], [0.115, 8.4, 12.458], [2.057, 3.175, 7.847], [10.387, 9.056, 6.267], [0.662, 9.659, 10.23], [5.102, 0.3, 6.252], [7.094, 5.919, 11.762], [5.566, 8.991, 8.602], [1.287, 5.022, 10.373], [0.566, 9.834, 11.848], [8.484, 3.418, 11.23], [7.103, 7.134, 5.769], [5.802, 6.208, 12.652], [1.957, 2.213, 5.434], [9.839, 7.124, 11.82], [1.336, 4.87, 5.95], [5.991, 9.364, 10.085], [8.21, 7.098, 11.921], [10.075, 3.423, 11.465], [10.172, 7.074, 10.235], [2.746, 1.42, 9.89], [7.218, 10.154, 12.11], [2.981, 6.15, 21.34], [9.834, 5.197, 17.774], [8.283, 1.502, 21.928], [1.261, 7.344, 24.072], [8.238, 6.984, 22.032], [4.369, 3.839, 14.058], [8.26, 5.978, 25.548], [10.011, 4.678, 25.176], [4.763, 2.094, 24.075], [4.763, 5.975, 25.544], [9.982, 6.512, 21.302], [6.823, 4.573, 20.709], [0.446, 3.313, 20.399], [5.533, 9.489, 18.991], [6.509, 9.927, 25.174], [6.514, 4.682, 25.175], [9.85, 0.331, 12.24], [3.34, 0.462, 21.344], [6.509, 8.455, 23.782], [0.957, 1.977, 21.791], [1.26, 2.093, 24.076], [2.763, 7.219, 19.656], [1.26, 8.784, 25.597], [8.259, 0.725, 25.551], [1.733, 8.834, 19.327], [6.851, 10.296, 21.757], [10.009, 9.929, 25.175], [3.012, 3.204, 23.79], [10.011, 3.205, 23.788], [8.258, 8.784, 25.594], [4.764, 3.535, 25.601], [4.174, 4.394, 21.508], [0.749, 7.944, 17.339], [1.712, 4.728, 20.66], [8.819, 9.209, 17.688], [4.757, 0.725, 25.546], [10.011, 8.454, 23.785], [3.011, 8.456, 23.784], [3.453, 1.907, 19.791], [8.26, 7.343, 24.069], [8.109, 1.19, 18.594], [9.544, 4.69, 20.724], [4.76, 7.343, 24.07], [3.012, 4.678, 25.177], [6.62, 0.479, 19.898], [1.262, 5.974, 25.545], [4.708, 7.079, 22.014], [6.465, 6.589, 21.197], [9.317, 1.246, 16.905], [4.632, 5.449, 15.884], [9.968, 0.262, 21.534], [5.04, 6.047, 19.682], [8.262, 3.536, 25.601], [4.111, 1.214, 16.924], [10.008, 5.926, 23.589], [4.833, 1.942, 21.916], [8.261, 2.092, 24.076], [6.573, 2.774, 18.972], [1.26, 3.532, 25.604], [3.003, 0.677, 23.59], [6.63, 0.042, 17.461], [3.011, 5.928, 23.59], [10.006, 0.676, 23.591], [8.006, 4.486, 18.951], [4.76, 8.783, 25.598], [6.508, 0.677, 23.59], [9.416, 7.188, 18.038], [3.61, 9.813, 19.432], [1.258, 0.724, 25.549], [6.512, 5.927, 23.587], [6.514, 3.206, 23.787], [3.009, 9.93, 25.175], [5.014, 8.663, 12.476], [4.018, 3.978, 18.309], [1.216, 2.902, 18.478], [6.469, 5.148, 17.622], [1.293, 7.098, 22.005], [6.453, 8.455, 20.397], [10.157, 3.359, 16.596], [3.185, 7.363, 16.934], [6.501, 4.026, 15.354], [8.598, 9.415, 21.849], [5.13, 3.32, 20.282], [1.472, 9.936, 21.016], [6.295, 9.001, 14.818], [0.26, 10.254, 16.332], [2.148, 3.85, 16.154], [9.268, 2.884, 19.045], [4.817, 9.875, 21.812], [7.247, 5.517, 14.834], [2.876, 4.91, 14.533], [2.798, 2.157, 17.645], [8.117, 6.494, 19.409], [9.424, 9.784, 15.09], [4.665, 6.076, 17.771], [6.063, 2.345, 15.597], [5.798, 8.006, 17.644], [7.415, 8.99, 16.217], [8.416, 7.245, 16.263], [10.449, 7.776, 19.772], [9.587, 0.426, 19.619], [1.13, 1.642, 16.018], [9.785, 3.622, 14.834], [8.113, 3.51, 16.876]]}, "structure_after_r2SCAN": {"cell_angstrom": [10.5, 10.5, 31.0], "elements": "O O O O O O O O O O Si O O Si O Si O Si Si Si O O Si O Si Si O O O O O O O O O Si Si Si Si O O O O Si Si Si Si O O O O O O Si O Si Si Si O Si Si O O O Si O O O O O O O Hf O O Hf O O O Hf Hf O Hf O Hf Hf Hf Hf O Hf O O Hf O O O Hf Hf Hf O O O O O O O O O O O O Hf Hf O Hf Hf O O O Hf O O Hf O O O O O Hf O O O O O O Hf O O Hf O O O O Hf O O O O O O U O U O U O O U O O O O U U O O U O O U O O O O O O", "tags": "00000010100110011001011100111000000101111111001101010010101110101011111111121122221111221121212211222221111222121122121111112121212212212211222211111111111111111111111111111111", "positions_angstrom": [[5.554, 1.892, 6.372], [6.562, 4.452, 5.864], [10.26, 9.547, 7.81], [0.335, 1.472, 8.928], [4.855, 10.169, 7.737], [3.696, 0.195, 5.396], [7.751, 4.503, 12.236], [0.95, 10.071, 5.483], [1.559, 10.46, 18.271], [6.982, 8.707, 7.838], [5.445, 3.518, 6.666], [1.766, 9.164, 15.617], [4.599, 0.51, 11.548], [2.313, 3.588, 6.3], [0.058, 5.784, 8.075], [3.406, 7.739, 9.694], [3.719, 6.932, 11.057], [0.138, 5.9, 6.461], [1.889, 1.726, 8.532], [4.479, 7.151, 12.471], [4.656, 7.613, 8.642], [2.068, 7.154, 9.023], [1.938, 7.81, 16.456], [8.07, 3.774, 9.716], [2.177, 0.62, 5.856], [10.296, 10.442, 9.138], [1.697, 6.414, 15.687], [2.046, 10.464, 12.127], [7.936, 1.994, 11.593], [8.821, 9.131, 5.779], [3.919, 3.954, 6.208], [5.776, 3.847, 8.256], [0.394, 7.495, 6.111], [2.238, 0.575, 7.464], [6.264, 9.827, 5.596], [5.712, 9.815, 11.621], [7.304, 8.705, 6.224], [3.132, 0.209, 10.901], [0.788, 6.247, 9.423], [10.502, 5.834, 12.544], [8.81, 0.114, 9.86], [6.506, 5.728, 10.26], [3.258, 9.32, 10.048], [0.744, 4.564, 11.833], [7.601, 5.665, 6.306], [6.919, 4.729, 9.06], [8.444, 0.484, 11.415], [3.455, 6.697, 13.636], [7.612, 5.646, 7.929], [1.93, 4.132, 12.824], [9.173, 5.46, 5.86], [0.125, 8.413, 12.474], [2.057, 3.175, 7.847], [10.387, 9.056, 6.267], [0.654, 9.657, 10.234], [5.102, 0.3, 6.252], [7.093, 5.919, 11.772], [5.566, 8.991, 8.602], [1.289, 5.022, 10.363], [0.565, 9.845, 11.849], [8.502, 3.441, 11.246], [7.103, 7.134, 5.769], [5.782, 6.216, 12.628], [1.957, 2.213, 5.434], [9.85, 7.131, 11.843], [1.336, 4.87, 5.95], [5.971, 9.334, 10.104], [8.222, 7.086, 11.966], [10.091, 3.455, 11.53], [10.164, 7.063, 10.256], [2.749, 1.434, 9.891], [7.217, 10.164, 12.098], [3.157, 5.986, 21.662], [9.784, 5.498, 17.961], [8.529, 1.52, 22.221], [1.533, 7.312, 24.304], [8.564, 6.9, 22.236], [4.422, 4.121, 14.153], [8.532, 5.946, 25.78], [10.283, 4.647, 25.409], [5.035, 2.063, 24.308], [5.035, 5.943, 25.777], [10.353, 6.218, 21.618], [6.765, 4.643, 20.775], [0.462, 3.164, 20.6], [5.712, 9.555, 19.271], [6.781, 9.896, 25.406], [6.786, 4.65, 25.407], [9.843, 0.333, 12.242], [3.492, 0.344, 21.586], [6.781, 8.423, 24.015], [1.28, 1.919, 22.003], [1.532, 2.061, 24.309], [2.875, 6.795, 19.822], [1.532, 8.752, 25.83], [8.531, 0.694, 25.784], [2.002, 8.57, 19.495], [7.141, 10.37, 21.972], [10.281, 9.897, 25.408], [3.284, 3.172, 24.023], [10.283, 3.173, 24.021], [8.53, 8.752, 25.827], [5.036, 3.503, 25.834], [4.126, 4.263, 21.302], [0.77, 8.039, 17.612], [1.448, 4.732, 21.321], [9.047, 9.536, 18.103], [5.029, 0.694, 25.779], [10.283, 8.423, 24.017], [3.283, 8.424, 24.017], [3.871, 1.569, 19.903], [8.532, 7.311, 24.302], [8.324, 1.222, 18.753], [9.477, 4.534, 20.796], [5.032, 7.311, 24.303], [3.284, 4.647, 25.41], [6.764, 0.673, 20.154], [1.534, 5.942, 25.778], [4.927, 6.945, 22.193], [6.774, 6.668, 21.39], [9.331, 1.418, 16.983], [4.513, 5.758, 16.174], [10.298, 0.242, 21.789], [5.344, 6.544, 19.728], [8.534, 3.504, 25.834], [4.05, 0.966, 17.034], [10.28, 5.894, 23.822], [5.051, 1.986, 22.133], [8.533, 2.06, 24.309], [7.083, 2.859, 18.971], [1.532, 3.501, 25.837], [3.275, 0.645, 23.823], [6.768, 0.14, 17.738], [3.283, 5.896, 23.823], [10.278, 0.645, 23.824], [8.128, 4.639, 19.065], [5.032, 8.751, 25.83], [6.78, 0.645, 23.823], [9.439, 7.45, 18.47], [3.8, 9.499, 19.768], [1.53, 0.692, 25.782], [6.784, 5.895, 23.82], [6.786, 3.174, 24.02], [3.281, 9.898, 25.408], [5.032, 8.67, 12.541], [4.426, 3.762, 18.633], [1.652, 3.121, 18.88], [6.552, 5.305, 17.708], [1.571, 7.132, 22.248], [6.737, 8.601, 20.644], [10.321, 3.566, 16.825], [3.197, 7.779, 17.465], [6.463, 4.384, 15.506], [8.878, 9.442, 21.93], [5.366, 3.07, 20.409], [1.649, 9.827, 21.172], [6.333, 9.823, 15.032], [0.319, 10.361, 16.695], [2.646, 3.862, 16.351], [9.609, 3.127, 18.731], [5.071, 9.927, 22.038], [7.117, 5.898, 14.891], [2.797, 4.96, 14.642], [3.02, 2.165, 17.852], [8.067, 6.601, 19.639], [9.531, 9.81, 15.421], [4.734, 6.267, 18.023], [5.801, 2.88, 16.134], [5.902, 8.201, 17.746], [7.404, 9.17, 16.319], [8.403, 7.496, 16.677], [10.663, 7.59, 20.087], [9.907, 1.084, 20.022], [1.251, 1.765, 16.443], [10.76, 4.068, 15.114], [8.365, 3.858, 16.441]]}, "run_times": ["melt and quench of 2 cells with the learned potential PET-MAD, 64 runs (176 atoms): 2,322 to 5,152 s each on 4 vCPUs (AMD EPYC, Intel Xeon).", "r²SCAN relaxation, 127 runs (176 atoms): 468 to 9,899 s each on 16 vCPUs (AMD EPYC, Intel Xeon).", "HSE06 single point, 4 runs (176 atoms): 691 to 1,403 s each on 16 vCPUs (AMD EPYC, Intel Xeon)."]}